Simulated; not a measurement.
{"formula": "Cu7Si", "space_group": "Fm-3m", "property": "phonon spectrum", "method": {"name": "harmonic phonons by finite displacements in r²SCAN", "program": "The DFT code for the forces and phonopy 4.13 for the interpolation, with our own scripts for the force constants and sums", "known_error": "In our tests on crystals that r²SCAN makes metals without moments, the entropy at 298 K was typically 2% from the measured one and at worst 13% too low (13 crystals), the highest optical frequency at Γ, without any longitudinal shift, typically 4% and at worst 14% (14), and the zone's boundary wasn't tested."}, "notes": ["The force constants are from frozen waves at 6 distinct wavevectors, on a superlattice that is at least 14 Å across.", "The electrons are smeared by 0.15 eV, which weakens any anomaly that comes from the Fermi surface.", "The sums over the modes are given whether or not the crystal survives to each temperature, and leave out anharmonicity, thermal expansion and the electrons' part.", "The k-points can move a metal's low modes far: in our tests a denser mesh raised one by half in one metal, and made a large imaginary one real in another.", "An instability that the Fermi surface causes between the calculated wavevectors could be missed, as could a weak one to a uniform strain.", "The Debye temperature is that of a Debye spectrum with the same mean frequency, and can lie far from the usual one, which rests on the sound waves.", "The dispersion's lines are in the reciprocal axes of the conventional cell, and run from Γ up to the wave that doubles the primitive cell. A point with * is interpolated, which is least sure for the lowest branches, and can make a real mode imaginary."], "structure": {"cell": {"a": 7.167}, "sites": [["Cu", "4a", 0, 0, 0], ["Cu", "24d", 0, 0.25, 0.25], ["Si", "4b", 0.5, 0.5, 0.5]], "relaxed_in": "r²SCAN", "starting_structure": "a calculated one from the Alexandria database"}, "values": {"has_imaginary_modes": false, "highest_frequency_cm-1": 287, "optical_frequencies_at_gamma_cm-1": [89, 89, 89, 121, 121, 132, 132, 132, 169, 169, 169, 207, 207, 207, 257, 257, 257, 267, 287, 287, 287], "frequencies_at_zone_boundary_cm-1": {"L": [78, 78, 87, 87, 114, 144, 144, 157, 169, 169, 170, 176, 176, 181, 181, 184, 186, 240, 240, 244, 244, 258, 274, 274], "X": [97, 123, 123, 125, 125, 125, 135, 135, 166, 168, 168, 174, 181, 184, 187, 217, 217, 219, 219, 225, 228, 257, 262, 262]}, "dispersion_cm-1": {"(ζ, 0, 0)": {"ζ = 0": [0, 0, 0, 89, 89, 89, 121, 121, 132, 132, 132, 169, 169, 169, 207, 207, 207, 257, 257, 257, 267, 287, 287, 287], "ζ = 1/4*": [38, 38, 56, 91, 97, 97, 122, 130, 135, 135, 139, 169, 169, 169, 205, 205, 205, 253, 254, 254, 263, 283, 284, 284], "ζ = 1/2": [72, 72, 95, 108, 113, 113, 123, 140, 140, 150, 154, 167, 170, 170, 202, 202, 202, 244, 245, 245, 253, 274, 277, 277], "ζ = 3/4*": [97, 102, 102, 124, 125, 125, 140, 140, 152, 166, 168, 169, 169, 170, 200, 206, 206, 230, 232, 232, 238, 263, 267, 267], "ζ = 1": [97, 123, 123, 125, 125, 125, 135, 135, 166, 168, 168, 174, 181, 184, 187, 217, 217, 219, 219, 225, 228, 257, 262, 262]}, "(ζ, ζ, 0)": {"ζ = 0": [0, 0, 0, 89, 89, 89, 121, 121, 132, 132, 132, 169, 169, 169, 207, 207, 207, 257, 257, 257, 267, 287, 287, 287], "ζ = 1/4*": [29, 52, 88, 96, 100, 101, 125, 135, 136, 138, 146, 166, 170, 172, 201, 203, 206, 250, 251, 251, 260, 279, 282, 284], "ζ = 1/2": [58, 98, 106, 112, 114, 125, 138, 149, 150, 153, 161, 164, 179, 182, 190, 194, 213, 233, 238, 240, 245, 264, 268, 277], "ζ = 3/4*": [89, 111, 120, 120, 123, 132, 135, 138, 144, 163, 165, 167, 186, 194, 204, 207, 208, 220, 227, 228, 230, 259, 261, 268], "ζ = 1": [97, 123, 123, 125, 125, 125, 135, 135, 166, 168, 168, 174, 181, 184, 187, 217, 217, 219, 219, 225, 228, 257, 262, 262]}, "(ζ, ζ, ζ)": {"ζ = 0": [0, 0, 0, 89, 89, 89, 121, 121, 132, 132, 132, 169, 169, 169, 207, 207, 207, 257, 257, 257, 267, 287, 287, 287], "ζ = 1/8*": [24, 24, 58, 92, 94, 94, 125, 125, 134, 134, 139, 168, 170, 170, 205, 205, 206, 254, 255, 255, 264, 283, 285, 285], "ζ = 1/4*": [46, 46, 100, 100, 101, 110, 135, 135, 140, 140, 152, 164, 172, 172, 199, 199, 206, 247, 249, 249, 257, 275, 281, 281], "ζ = 3/8*": [64, 64, 97, 97, 110, 141, 141, 153, 155, 155, 160, 165, 175, 175, 190, 190, 203, 241, 243, 243, 250, 264, 276, 276], "ζ = 1/2": [78, 78, 87, 87, 114, 144, 144, 157, 169, 169, 170, 176, 176, 181, 181, 184, 186, 240, 240, 244, 244, 258, 274, 274]}}, "density_of_states": {"bin_width_cm-1": 20, "percent_of_modes": [0, 0, 1, 2, 6, 10, 11, 12, 12, 10, 7, 10, 8, 10, 1]}, "mean_frequency_cm-1": 177, "mean_frequency_by_element_cm-1": {"Cu": 167, "Si": 245}, "debye_temperature_of_the_mean_frequency_K": 340, "widest_gap_cm-1": 0, "zero_point_energy_meV_per_atom": 32.9, "vibrational_free_energy_meV_per_atom": {"50 K": 33, "100 K": 30, "200 K": 13, "298 K": -14, "600 K": -142, "1000 K": -369}, "vibrational_entropy_J_per_K_mol_atoms": {"50 K": 2.2, "100 K": 9.3, "200 K": 22.3, "298 K": 31.3, "600 K": 48.1, "1000 K": 60.7}, "isochoric_heat_capacity_J_per_K_mol_atoms": {"50 K": 5.7, "100 K": 15.0, "200 K": 21.6, "298 K": 23.3, "600 K": 24.5, "1000 K": 24.8}, "isochoric_specific_heat_at_298_K_J_per_g_K": 0.395, "mean_on_site_force_constant_N_per_m": {"Cu": 116, "Si": 103}, "rms_displacement_along_one_axis_at_298_K_Å": {"Cu": 0.082, "Si": 0.083}, "rms_displacement_along_one_axis_at_0_K_Å": {"Cu": 0.043, "Si": 0.052}}, "ground_state": {"method": "r²SCAN", "program": "dft", "energy_above_hull_meV_per_atom": 12, "magnetic_order": "none"}, "notes_on_the_results": {"notes": ["The zone's boundary is listed only where a wave doubles the cell. The softest mode there has 100% of its kinetic energy on Cu, and moves the atoms mostly across the wavevector. Cu moves furthest.", "The spectrum has no gap wider than 6 cm⁻¹."]}, "run_times": {"this_property": ["r²SCAN single point (8 atoms, 1,024 k-points): 15 s on 4 vCPUs (Intel Xeon).", "r²SCAN single point, 19 runs: from 14 s (8 atoms, 1,024 k-points) to 16 min (32 atoms, 256 k-points) on 16 vCPUs, summing to 69 min.", "phonopy, phonon spectrum and thermal properties from given force constants (8 atoms): 2 s on 4 vCPUs (AMD EPYC).", "phonopy, phonon density of states from given force constants (8 atoms): 2 s on 4 vCPUs (AMD EPYC).", "phonopy, phonon dispersion from given force constants (8 atoms): 2 s on 4 vCPUs (AMD EPYC).", "Together these used 18 vCPU-hours."]}}